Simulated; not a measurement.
{"formula": "Ca3PN", "space_group": "Pm-3m", "property": "electric field gradients and quadrupole couplings", "method": {"name": "r²SCAN", "program": "dft", "known_error": "In our tests on 74 crystals, 83 quadrupole couplings of various elements lay typically 10% from the measured ones, and within 25% four times in five, though small ones can be far off."}, "notes": ["The gradients are for atoms at rest. Vzz is the tensor's principal value of largest size. A coupling is the size of eQVzz/h, for the isotope's tabulated quadrupole moment Q (Stone, IAEA, INDC(NDS)-0833, 2021).", "The remaining notes are on the crystal's structure and ground state.", "A real form can lie above another if it is made at high pressure or temperature. DFT can also misrank two forms, as r²SCAN puts rutile above anatase, and hcp Co above bcc.", "The gap in r²SCAN is typically 20 to 30% too narrow, by our tests."], "caution": "The crystal's structure or ground state is in some doubt; see the notes after the results.", "values": {"sites": {"Ca": {"Vzz_1e21_V_per_m2": -11.2, "asymmetry": 0.0, "Vzz_axis": "along ⟨100⟩ (towards a neighbouring N)", "isotope": "43Ca", "quadrupole_coupling_size_MHz": 11.0, "highest_NQR_line_MHz": 2.37}, "P": {"Vzz_1e21_V_per_m2": 0.0}, "N": {"Vzz_1e21_V_per_m2": 0.0}}}, "structure": {"cell": {"a": 4.699}, "sites": [["Ca", "3c", 0, 0.5, 0.5], ["P", "1a", 0, 0, 0], ["N", "1b", 0.5, 0.5, 0.5]], "relaxed_in": "r²SCAN", "starting_structure": "a calculated one from the Materials Project"}, "ground_state": {"method": "r²SCAN", "program": "dft", "energy_above_hull_meV_per_atom": 28, "magnetic_order": "none"}, "notes_on_the_results": {"notes": ["Among the atoms of Ca, Vzz lies along 3 different directions.", "The remaining notes are on the crystal's structure and ground state.", "The crystal lies 28 meV per atom above another structure of this formula, one built by analogy with a form of Ca₃AsN, in space group Pnma."]}, "run_times": {"this_property": ["r²SCAN single point with electric field gradients (5 atoms, 500 k-points): 3 s on 4 vCPUs (AMD EPYC)."]}}